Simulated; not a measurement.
{"formula": "MnNi6Rh5", "space_group": "Immm", "property": "plasma frequency and Fermi velocity", "method": {"name": "r²SCAN", "program": "The DFT code and BoltzTraP2 26.3.1", "known_error": "In our tests on 28 metals, its plasma frequencies missed the measured ones by 13% in the median and were mostly too high, most of all in the magnets Fe and FeSn, at 1.7 and 2.6 times the measured."}, "notes": ["BoltzTraP2 interpolated the bands from 12423 irreducible k-points. The sums over the Fermi surface are at 300 K, without spin–orbit coupling. The plasma frequency is Drude's, unscreened. All electrons are taken to have one mean free path λ, which isn't calculated. Correlations that make electrons heavier are left out.", "These are the figures of the magnetic order that is given, and can change much with that order.", "The remaining notes are on the crystal's structure and ground state.", "r²SCAN can give a metal moments that are too large, or that the real one lacks, and can choose the wrong order."], "caution": "The crystal's structure or ground state is in some doubt; see the notes after the results.", "structure": {"cell": {"a": 3.692, "b": 7.295, "c": 11.057}, "sites": [["Mn", "2a", 0, 0, 0], ["Ni", "4h", 0, 0.2475, 0.5], ["Ni", "8l", 0, 0.2507, 0.1657], ["Rh", "2d", 0.5, 0, 0.5], ["Rh", "4i", 0, 0, 0.3311], ["Rh", "4j", 0.5, 0, 0.1645]], "relaxed_in": "r²SCAN", "starting_structure": "a calculated one from the Alexandria database"}, "values": {"plasma_frequency_eV": 5.14, "rms_fermi_velocity_1e5_m_per_s": 3.82, "resistivity_times_mean_free_path_1e-16_ohm_m2": 9.1, "lowest_plasma_frequency_eV": 4.91, "highest_plasma_frequency_eV": 5.32, "resistivity_times_mean_free_path_along_best_axis_1e-16_ohm_m2": 8.49, "resistivity_times_mean_free_path_along_worst_axis_1e-16_ohm_m2": 10.0, "spin_polarisation_of_current_percent": 51}, "ground_state": {"method": "r²SCAN", "program": "dft", "energy_above_hull_meV_per_atom": 48, "magnetic_order": "ferromagnetic"}, "notes_on_the_results": {"notes": ["The plasma frequency is 5.32 eV along a, 5.19 along c and 4.91 along b, with a root mean square of 5.14.", "The resistivity times λ is 8.49 × 10⁻¹⁶ Ω m² along a, 8.89 along c and 10.0 along b, with a harmonic mean of 9.10.", "The mean plasma frequency is 4.47 eV for the majority spin and 2.54 eV for the minority spin, which add in squares. In these sums the two spins have 0.22 and 0.64 states per eV and atom, with root-mean-square velocities of 6.63 and 2.19 × 10⁵ m/s. With one relaxation time, the current's spin polarisation is 51%, in favour of the majority spin.", "The remaining notes are on the crystal's structure and ground state.", "The ground state leaves out spin–orbit coupling, which is strong on Rh, and can change or remove the moments, and with them the order and any gap."]}, "run_times": {"this_property": ["r²SCAN single point with band energies, 66 runs (12 atoms, 675 k-points, spin-polarised): from 25 s (bands at 221 k-points) to 1.9 min (bands at 289 k-points) on 16 vCPUs, summing to 46 min.", "BoltzTraP2, band interpolation and Boltzmann transport, 4 runs (12 atoms, 23 bands): from 20 s (221 irreducible k-points) to 52 s (1,513 irreducible k-points) on 4 vCPUs (Intel Xeon), summing to 2.2 min.", "BoltzTraP2, band interpolation and Boltzmann transport, 2 runs (12 atoms): 96 s (23 bands, 4,246 irreducible k-points) and 10 min (24 bands, 12,423 irreducible k-points) on 32 vCPUs (AMD EPYC).", "Together these used 19 vCPU-hours."]}}